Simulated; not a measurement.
{"material": "monolayer GaSe on Pd(110)", "family": "contacts to monolayer semiconductors", "design": {"channel": "GaSe", "contact": "Pd", "face": "(110)"}, "system": "monolayer GaSe on Pd(110)", "channel": "GaSe", "contact": "Pd", "contact_structure": "fcc", "contact_face": "(110)", "method": "One unstrained sheet on a slab of the contact, relaxed in r²SCAN+rVV10 by our DFT code, with 0.1 eV of Gaussian smearing, from a structure that the learned potential PET-MAD had chosen and relaxed. The free sheet's HSE06 band edges, with spin–orbit shifts from r²SCAN in VASP, are placed by the electrostatic potential at the sheet's innermost atoms. The values are the cells' weighted mean.", "check_against_measurements": {"summary": "Against published spectra of 18 monolayers on clean conductors (such as those of Bruix et al.), hole barriers were 0.20 eV off (root mean square, and 0.64 at worst), and the change from one channel to another 0.13 eV off, while three monolayer transistors' electron barriers (Xing et al. and Liu et al.) were 0.16 to 0.63 eV under the calculated ones. The change from one contact to another is much less sure: in those spectra it was 0.23 eV off, no better than predicting no change (0.20), and in devices, mostly of thicker flakes that were calculated as one sheet, it was 0.34 eV off against 0.42, a gain that rests on one laboratory's series, with only 5 of 14 large calculated changes measured at half their size or more. One more measured contact gave no result, as its relaxation didn't settle. A later comparison, with one spectrum each of MoSSe, WSSe, PtTe₂, phosphorene, arsenene and PbI₂ (such as that of Sakano et al.), was worse: their hole barriers were 0.38 eV off (0.73 for phosphorene), and a change of channel 0.41 eV, against 0.73 for predicting none. Beyond those, only the dichalcogenides of Mo and W, PtSe₂, InSe and GaSe were compared. The other properties, the metallic compounds and most of the other contacts weren't.", "properties": {"electron barrier": {"bar": "missed, with an error of 0.23 eV in a change of contact in spectra, against 0.20 for predicting no change, though it met the bar in devices and, over all the spectra, for a change of channel", "least_change_taken_as_resolved": "0.45 eV"}, "hole barrier": {"bar": "missed, with an error of 0.23 eV in a change of contact in spectra, against 0.20 for predicting no change, though it met the bar in devices and, over all the spectra, for a change of channel", "least_change_taken_as_resolved": "0.45 eV"}}, "failed": {"a barrier's change between two contacts, against spectra": "an error in a change of 0.23 eV, against a bar of 0.40 and 0.20 for predicting no change, though it beat that against devices"}}, "limits": "This is an ideal, clean and static contact to an undoped sheet, unlike a metal that is evaporated straight onto one. The free sheet's edges are moved rigidly, which leaves out the contact's screening of the gap and the mixing of their states. Barriers read from transistors can be far lower. Only pure Fe, Co and Ni have spin, and no charge density wave is looked for, though a contact's free top layer can relax into one. The sheet can shift one thin slab's work function by up to about 0.3 eV.", "caution": "Some of these results are doubtful; see the notes after them.", "definitions": "The electron barrier is the sheet's conduction edge less the Fermi level, and the hole barrier the Fermi level less its valence edge. The spacing is between the two facing planes of atoms. The work of separation parts the two without letting either relax.", "free_sheet": {"structure": "GaSe type", "lattice_A": [3.75, 3.75], "ionisation_energy_eV": 6.312, "electron_affinity_eV": 3.324}, "values": {"electron_barrier_eV": 1.181, "hole_barrier_eV": 1.807, "work_function_of_slab_underside_eV": 4.85, "vacuum_level_change_on_adding_sheet_eV": -0.337, "rigid_work_of_separation_J_per_m2": 1.262, "spacing_between_outer_planes_A": 2.166}, "cells": [{"contact_thickness": "6 planes", "contact_strains": [0.0122, -0.0358], "area_A2": 73.08, "weight": 0.5, "values": {"electron_barrier_eV": 1.185, "hole_barrier_eV": 1.803, "work_function_of_slab_underside_eV": 4.799, "vacuum_level_change_on_adding_sheet_eV": -0.286, "rigid_work_of_separation_J_per_m2": 1.31, "spacing_between_outer_planes_A": 2.176}, "largest_force_eV_per_A": 0.016, "structure_from_learned_potential": {"cell_A": [[3.75, 0.0, 0.0], [-0.0, 19.487, 0.0], [0.0, 0.0, 28.121]], "symbols": ["Ga", "Ga", "Se", "Se", "Ga", "Ga", "Se", "Se", "Ga", "Ga", "Se", "Se", "Ga", "Ga", "Se", "Se", "Ga", "Ga", "Se", "Se", "Ga", "Ga", "Se", "Se", "Pd", "Pd", "Pd", "Pd", "Pd", "Pd", "Pd", "Pd", "Pd", "Pd", "Pd", "Pd", "Pd", "Pd", "Pd", "Pd", "Pd", "Pd", "Pd", "Pd", "Pd", "Pd", "Pd", "Pd", "Pd", "Pd", "Pd", "Pd", "Pd", "Pd", "Pd", "Pd", "Pd", "Pd", "Pd", "Pd", "Pd", "Pd", "Pd", "Pd", "Pd", "Pd"], "positions_A": [[2.82, 3.438, 19.926], [2.849, 3.464, 17.476], [2.831, 5.596, 21.121], [2.84, 5.617, 16.311], [4.708, 6.682, 19.948], [4.698, 6.692, 17.498], [4.69, 8.863, 21.095], [4.685, 8.812, 16.272], [2.812, 9.92, 19.893], [2.828, 9.916, 17.44], [2.837, 12.118, 20.998], [2.856, 12.035, 16.179], [4.715, 13.172, 19.794], [4.711, 13.165, 17.331], [4.692, 15.348, 20.941], [4.679, 15.327, 16.085], [2.812, 16.422, 19.758], [2.822, 16.413, 17.292], [2.824, 18.567, 20.978], [2.822, 18.641, 16.188], [4.701, 19.681, 19.842], [4.685, 19.703, 17.393], [4.697, 21.818, 21.077], [4.708, 21.897, 16.272], [-0.002, -0.025, 14.015], [0.001, 2.764, 14.01], [0.002, 5.57, 14.007], [-0.004, 8.375, 14.011], [0.005, 11.167, 14.01], [0.0, 13.938, 14.051], [0.009, 16.7, 14.052], [1.886, 18.075, 12.61], [1.867, 1.373, 12.611], [1.877, 4.169, 12.611], [1.88, 6.97, 12.61], [1.864, 9.765, 12.61], [1.887, 12.555, 12.611], [1.87, 15.316, 12.608], [3.75, 16.703, 11.217], [3.75, 0.0, 11.217], [3.75, 2.784, 11.217], [3.75, 5.568, 11.217], [3.75, 8.352, 11.217], [3.75, 11.135, 11.217], [3.75, 13.919, 11.217], [1.875, 15.311, 9.773], [1.875, 18.095, 9.773], [1.875, 1.392, 9.773], [1.875, 4.176, 9.773], [1.875, 6.96, 9.773], [1.875, 9.743, 9.773], [1.875, 12.527, 9.773], [3.75, 13.919, 8.331], [3.75, 16.703, 8.331], [3.75, 0.0, 8.331], [3.75, 2.784, 8.331], [3.75, 5.568, 8.331], [3.75, 8.352, 8.331], [3.75, 11.135, 8.331], [1.875, 12.527, 7.0], [1.875, 15.311, 7.0], [1.875, 18.095, 7.0], [1.875, 1.392, 7.0], [1.875, 4.176, 7.0], [1.875, 6.96, 7.0], [1.875, 9.743, 7.0]]}, "structure_after_dft": {"cell_A": [[3.75, 0.0, 0.0], [-0.0, 19.487, 0.0], [0.0, 0.0, 28.121]], "symbols": ["Ga", "Ga", "Se", "Se", "Ga", "Ga", "Se", "Se", "Ga", "Ga", "Se", "Se", "Ga", "Ga", "Se", "Se", "Ga", "Ga", "Se", "Se", "Ga", "Ga", "Se", "Se", "Pd", "Pd", "Pd", "Pd", "Pd", "Pd", "Pd", "Pd", "Pd", "Pd", "Pd", "Pd", "Pd", "Pd", "Pd", "Pd", "Pd", "Pd", "Pd", "Pd", "Pd", "Pd", "Pd", "Pd", "Pd", "Pd", "Pd", "Pd", "Pd", "Pd", "Pd", "Pd", "Pd", "Pd", "Pd", "Pd", "Pd", "Pd", "Pd", "Pd", "Pd", "Pd"], "positions_A": [[2.806, 3.433, 19.876], [2.814, 3.466, 17.44], [2.83, 5.592, 21.051], [2.851, 5.623, 16.26], [4.709, 6.679, 19.891], [4.703, 6.71, 17.454], [4.684, 8.856, 21.025], [4.652, 8.838, 16.224], [2.805, 9.922, 19.845], [2.804, 9.96, 17.402], [2.834, 12.102, 20.976], [2.886, 12.09, 16.133], [4.714, 13.159, 19.789], [4.729, 13.194, 17.339], [4.67, 15.337, 20.922], [4.608, 15.348, 16.055], [2.79, 16.404, 19.747], [2.762, 16.414, 17.294], [2.825, 18.56, 20.933], [2.842, 18.63, 16.147], [4.704, 19.667, 19.8], [4.7, 19.692, 17.361], [4.685, 21.811, 21.01], [4.668, 21.891, 16.232], [-0.013, -0.024, 13.992], [0.007, 2.766, 13.985], [-0.003, 5.565, 13.982], [0.005, 8.364, 13.985], [-0.002, 11.153, 13.998], [-0.003, 13.924, 14.041], [0.025, 16.69, 14.014], [1.884, 18.08, 12.613], [1.868, 1.379, 12.616], [1.877, 4.17, 12.616], [1.88, 6.964, 12.616], [1.868, 9.756, 12.616], [1.883, 12.54, 12.618], [1.874, 15.305, 12.617], [3.75, 16.703, 11.205], [3.75, 0.0, 11.205], [3.75, 2.784, 11.205], [3.75, 5.568, 11.205], [3.75, 8.352, 11.205], [3.75, 11.135, 11.205], [3.75, 13.919, 11.205], [1.875, 15.311, 9.805], [1.875, 18.095, 9.805], [1.875, 1.392, 9.805], [1.875, 4.176, 9.805], [1.875, 6.96, 9.805], [1.875, 9.743, 9.805], [1.875, 12.527, 9.805], [3.75, 13.919, 8.366], [3.75, 16.703, 8.366], [3.75, 0.0, 8.366], [3.75, 2.784, 8.366], [3.75, 5.568, 8.366], [3.75, 8.352, 8.366], [3.75, 11.135, 8.366], [1.875, 12.527, 7.06], [1.875, 15.311, 7.06], [1.875, 18.095, 7.06], [1.875, 1.392, 7.06], [1.875, 4.176, 7.06], [1.875, 6.96, 7.06], [1.875, 9.743, 7.06]]}}, {"contact_thickness": "7 planes", "contact_strains": [0.0122, -0.0358], "area_A2": 73.08, "weight": 0.5, "values": {"electron_barrier_eV": 1.177, "hole_barrier_eV": 1.811, "work_function_of_slab_underside_eV": 4.9, "vacuum_level_change_on_adding_sheet_eV": -0.388, "rigid_work_of_separation_J_per_m2": 1.213, "spacing_between_outer_planes_A": 2.157}, "largest_force_eV_per_A": 0.032, "structure_from_learned_potential": {"cell_A": [[3.75, 0.0, 0.0], [-0.0, 19.487, 0.0], [0.0, 0.0, 29.534]], "symbols": ["Ga", "Ga", "Se", "Se", "Ga", "Ga", "Se", "Se", "Ga", "Ga", "Se", "Se", "Ga", "Ga", "Se", "Se", "Ga", "Ga", "Se", "Se", "Ga", "Ga", "Se", "Se", "Pd", "Pd", "Pd", "Pd", "Pd", "Pd", "Pd", "Pd", "Pd", "Pd", "Pd", "Pd", "Pd", "Pd", "Pd", "Pd", "Pd", "Pd", "Pd", "Pd", "Pd", "Pd", "Pd", "Pd", "Pd", "Pd", "Pd", "Pd", "Pd", "Pd", "Pd", "Pd", "Pd", "Pd", "Pd", "Pd", "Pd", "Pd", "Pd", "Pd", "Pd", "Pd", "Pd", "Pd", "Pd", "Pd", "Pd", "Pd", "Pd"], "positions_A": [[2.82, 3.436, 21.338], [2.85, 3.461, 18.888], [2.83, 5.594, 22.534], [2.838, 5.616, 17.724], [4.707, 6.68, 21.36], [4.696, 6.691, 18.91], [4.691, 8.861, 22.508], [4.687, 8.81, 17.686], [2.813, 9.918, 21.306], [2.83, 9.915, 18.852], [2.836, 12.117, 22.41], [2.854, 12.034, 17.592], [4.714, 13.171, 21.206], [4.709, 13.164, 18.744], [4.692, 15.347, 22.353], [4.68, 15.325, 17.498], [2.813, 16.42, 21.17], [2.822, 16.411, 18.704], [2.823, 18.566, 22.39], [2.82, 18.638, 17.6], [4.7, 19.679, 21.254], [4.683, 19.701, 18.804], [4.698, 21.816, 22.489], [4.709, 21.895, 17.685], [0.001, -0.022, 15.428], [-0.003, 2.766, 15.424], [0.005, 5.568, 15.422], [-0.007, 8.37, 15.424], [0.008, 11.161, 15.423], [-0.001, 13.934, 15.463], [0.008, 16.701, 15.463], [1.886, 18.075, 14.029], [1.867, 1.373, 14.029], [1.877, 4.168, 14.029], [1.88, 6.968, 14.029], [1.864, 9.762, 14.029], [1.887, 12.552, 14.03], [1.87, 15.314, 14.028], [3.75, 16.703, 12.623], [3.75, 0.0, 12.623], [3.75, 2.784, 12.623], [3.75, 5.568, 12.623], [3.75, 8.352, 12.623], [3.75, 11.135, 12.623], [3.75, 13.919, 12.623], [1.875, 15.311, 11.201], [1.875, 18.095, 11.201], [1.875, 1.392, 11.201], [1.875, 4.176, 11.201], [1.875, 6.96, 11.201], [1.875, 9.743, 11.201], [1.875, 12.527, 11.201], [3.75, 13.919, 9.777], [3.75, 16.703, 9.777], [3.75, 0.0, 9.777], [3.75, 2.784, 9.777], [3.75, 5.568, 9.777], [3.75, 8.352, 9.777], [3.75, 11.135, 9.777], [1.875, 12.527, 8.332], [1.875, 15.311, 8.332], [1.875, 18.095, 8.332], [1.875, 1.392, 8.332], [1.875, 4.176, 8.332], [1.875, 6.96, 8.332], [1.875, 9.743, 8.332], [3.75, 11.135, 7.0], [3.75, 13.919, 7.0], [3.75, 16.703, 7.0], [3.75, 19.487, 7.0], [3.75, 2.784, 7.0], [3.75, 5.568, 7.0], [3.75, 8.352, 7.0]]}, "structure_after_dft": {"cell_A": [[3.75, 0.0, 0.0], [-0.0, 19.487, 0.0], [0.0, 0.0, 29.534]], "symbols": ["Ga", "Ga", "Se", "Se", "Ga", "Ga", "Se", "Se", "Ga", "Ga", "Se", "Se", "Ga", "Ga", "Se", "Se", "Ga", "Ga", "Se", "Se", "Ga", "Ga", "Se", "Se", "Pd", "Pd", "Pd", "Pd", "Pd", "Pd", "Pd", "Pd", "Pd", "Pd", "Pd", "Pd", "Pd", "Pd", "Pd", "Pd", "Pd", "Pd", "Pd", "Pd", "Pd", "Pd", "Pd", "Pd", "Pd", "Pd", "Pd", "Pd", "Pd", "Pd", "Pd", "Pd", "Pd", "Pd", "Pd", "Pd", "Pd", "Pd", "Pd", "Pd", "Pd", "Pd", "Pd", "Pd", "Pd", "Pd", "Pd", "Pd", "Pd"], "positions_A": [[2.814, 3.428, 21.284], [2.829, 3.467, 18.85], [2.833, 5.586, 22.462], [2.851, 5.623, 17.674], [4.712, 6.673, 21.302], [4.704, 6.709, 18.867], [4.689, 8.853, 22.432], [4.666, 8.833, 17.632], [2.81, 9.917, 21.247], [2.818, 9.952, 18.806], [2.834, 12.102, 22.366], [2.877, 12.08, 17.533], [4.713, 13.157, 21.175], [4.722, 13.192, 18.724], [4.676, 15.335, 22.308], [4.621, 15.349, 17.445], [2.797, 16.402, 21.132], [2.776, 16.416, 18.679], [2.825, 18.553, 22.329], [2.835, 18.638, 17.55], [4.703, 19.665, 21.201], [4.694, 19.698, 18.764], [4.692, 21.804, 22.418], [4.683, 21.897, 17.64], [-0.008, -0.014, 15.411], [0.0, 2.772, 15.408], [0.0, 5.564, 15.404], [-0.003, 8.355, 15.408], [0.005, 11.139, 15.417], [-0.004, 13.918, 15.467], [0.02, 16.697, 15.439], [1.887, 18.08, 14.027], [1.865, 1.381, 14.027], [1.877, 4.171, 14.026], [1.879, 6.963, 14.027], [1.865, 9.754, 14.028], [1.886, 12.54, 14.034], [1.872, 15.305, 14.03], [3.75, 16.703, 12.622], [3.75, 0.0, 12.622], [3.75, 2.784, 12.622], [3.75, 5.568, 12.622], [3.75, 8.352, 12.622], [3.75, 11.135, 12.622], [3.75, 13.919, 12.622], [1.875, 15.311, 11.216], [1.875, 18.095, 11.216], [1.875, 1.392, 11.216], [1.875, 4.176, 11.216], [1.875, 6.96, 11.216], [1.875, 9.743, 11.216], [1.875, 12.527, 11.216], [3.75, 13.919, 9.807], [3.75, 16.703, 9.807], [3.75, 0.0, 9.807], [3.75, 2.784, 9.807], [3.75, 5.568, 9.807], [3.75, 8.352, 9.807], [3.75, 11.135, 9.807], [1.875, 12.527, 8.379], [1.875, 15.311, 8.379], [1.875, 18.095, 8.379], [1.875, 1.392, 8.379], [1.875, 4.176, 8.379], [1.875, 6.96, 8.379], [1.875, 9.743, 8.379], [3.75, 11.135, 7.06], [3.75, 13.919, 7.06], [3.75, 16.703, 7.06], [3.75, 19.487, 7.06], [3.75, 2.784, 7.06], [3.75, 5.568, 7.06], [3.75, 8.352, 7.06]]}}], "notes_on_the_results": {"notes": ["the sheet is chemically bound, by over 1 J/m², so mixed states may lie in its gap, and the barriers only say where the free sheet's edges would lie"]}, "run_times": ["starting structure from the learned potential PET-MAD, 2 runs (66 to 73 atoms): 70 to 76 s each on 16 vCPUs (AMD EPYC).", "r²SCAN+rVV10 relaxation in our DFT code, 2 runs (66 to 73 atoms): 781 to 830 s each on 16 vCPUs (Intel Xeon).", "r²SCAN+rVV10 single point in our DFT code (66 atoms): 467 s on 16 vCPUs (Intel Xeon).", "r²SCAN+rVV10 single points on the whole and its two parts in our DFT code, 2 runs (66 to 73 atoms): 453 to 606 s each on 16 vCPUs (Intel Xeon).", "r²SCAN+rVV10 single point in our DFT code (73 atoms): 160 s on 60 vCPUs (Intel Xeon)."]}